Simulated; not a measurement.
{"formula": "KLa2CuS4", "space_group": "Cmcm", "property": "effective masses", "method": {"name": "r²SCAN+rVV10 without spin–orbit coupling or phonons, as the bare bands' conductivity masses, averaged over each edge's carriers at 300 K", "program": "The DFT code and BoltzTraP2 26.3.1", "known_error": "In our tests against HSE06 with spin–orbit coupling, r²SCAN's mean masses were 8% off for the electrons of 12 semiconductors and 13% off for the holes of nine, which were mostly too light."}, "notes": ["A carrier's mass is the harmonic mean over directions.", "The distance to the next band is the least at one k-point, among the states within 0.1 eV of the edge.", "Coordinates of k are in the reciprocal axes of the conventional cell.", "The remaining notes are on the crystal's structure and ground state.", "r²SCAN+rVV10 puts Cu's and Ag's filled d levels too high, so such a compound's gap is typically 0.6 to 1.1 eV too narrow, and can close."], "structure": {"cell": {"a": 4.128, "b": 14.053, "c": 14.072}, "sites": [["K", "4c", 0, 0.1056, 0.25], ["La", "8f", 0, 0.3653, 0.0615], ["Cu", "4c", 0, 0.8361, 0.25], ["S", "4a", 0, 0, 0], ["S", "4c", 0, 0.4283, 0.25], ["S", "8f", 0, 0.2632, 0.6177]], "relaxed_in": "r²SCAN+rVV10", "starting_structure": "a calculated one from the Alexandria database"}, "values": {"electron_mass_mₑ": 0.8, "electron_masses_by_direction_mₑ": {"along a": 0.43, "along b": 0.94, "along c": 2.7}, "electron_density_of_states_mass_mₑ": 1.0, "effective_density_of_conduction_states_at_300_K_per_cm3": 2.5e+19, "conduction_bottom_at": "zone-boundary point k = (0, 1, 0)", "distance_to_the_next_conduction_band_eV": 0.0, "hole_mass_mₑ": 2.2, "hole_masses_by_direction_mₑ": {"along a": 0.99, "along c": 3.8, "along b": 16}, "hole_density_of_states_mass_mₑ": 3.3, "effective_density_of_valence_states_at_300_K_per_cm3": 1.5e+20, "valence_top_at": "Γ", "distance_to_the_next_valence_band_eV": 0.0}, "ground_state": {"method": "r²SCAN+rVV10", "program": "dft", "energy_above_hull_meV_per_atom": 12, "magnetic_order": "none"}, "run_times": {"this_property": ["r²SCAN+rVV10 single point with band energies, 6 runs (16 atoms, 24 k-points): from 8 s (bands at 26 k-points) to 43 s (bands at 320 k-points) on 16 vCPUs (Intel Xeon), summing to 2.4 min.", "BoltzTraP2, band interpolation and Boltzmann transport (16 atoms, 7 bands, 447 irreducible k-points): 14 s on 4 vCPUs (AMD EPYC).", "Together these used 40 vCPU-minutes."]}}